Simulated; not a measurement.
{"formula": "Pd8Ga2Al", "space_group": "Immm", "property": "electric field gradients and quadrupole couplings", "method": {"name": "r²SCAN", "program": "our DFT code", "known_error": "In our tests on 74 crystals, 83 quadrupole couplings of various elements lay typically 10% from the measured ones, and within 25% four times in five, though small ones can be far off."}, "notes": ["The gradients are for atoms at rest. Vzz is the tensor's principal value of largest size. A coupling is the size of eQVzz/h, for the isotope's tabulated quadrupole moment Q (Stone, IAEA, INDC(NDS)-0833, 2021). A site's number counts its element's sites in the structure's order."], "caution": "Some of these results are doubtful; see the notes after them.", "structure": {"cell": {"a": 4.056, "b": 6.926, "c": 11.69}, "sites": [["Pd", "4g", 0, 0.3066, 0], ["Pd", "4i", 0, 0, 0.1411], ["Pd", "8l", 0, 0.2245, 0.339], ["Ga", "4j", 0.5, 0, 0.3108], ["Al", "2b", 0, 0.5, 0.5]], "relaxed_in": "r²SCAN", "starting_structure": "a calculated one from the Alexandria database"}, "values": {"sites": {"Pd1": {"Vzz_1e21_V_per_m2": -0.99, "asymmetry": 0.51, "isotope": "105Pd", "quadrupole_coupling_size_MHz": 15.8, "highest_NQR_line_MHz": 4.54}, "Pd2": {"Vzz_1e21_V_per_m2": -4.66, "asymmetry": 0.29, "isotope": "105Pd", "quadrupole_coupling_size_MHz": 74.3, "highest_NQR_line_MHz": 21.9}, "Pd3": {"Vzz_1e21_V_per_m2": 3.84, "asymmetry": 0.79, "isotope": "105Pd", "quadrupole_coupling_size_MHz": 61.4, "highest_NQR_line_MHz": 16.8}, "Ga": {"Vzz_1e21_V_per_m2": 1.34, "asymmetry": 0.16, "isotope": "69Ga", "quadrupole_coupling_size_MHz": 5.55, "highest_NQR_line_MHz": 2.79}, "Al": {"Vzz_1e21_V_per_m2": 0.76, "asymmetry": 0.34, "Vzz_axis": "along b", "isotope": "27Al", "quadrupole_coupling_size_MHz": 2.69, "highest_NQR_line_MHz": 0.789}}}, "ground_state": {"method": "r²SCAN", "program": "our DFT code", "energy_above_hull_meV_per_atom": 32, "magnetic_order": "none"}, "notes_on_the_results": {"notes": ["By Löwdin's projections, Al's p orbital along the axis of Vzz holds 0.68 electrons, and the two across it 0.68 each on average. These counts move charge from anions to cations, so they compare only between sites with like neighbours, and to about 0.03 electron. In our tests an imbalance of under 0.2 electron followed the gradient poorly.", "The gradient at Pd1, Pd2 and Pd3 is what is left of large parts that cancel. In our repeats of gradients over 0.3 × 10²¹ V/m² that passed our other checks, our DFT code's and VASP's sizes differed by over a quarter at 3 of 36 sites of Pd and 12 of 55 of Pt.", "At Pd1, Pd2, Pd3 and Ga, a coarser mesh of k-points may change the gradient by up to a quarter, or by 0.04 × 10²¹ V/m² where it is small."]}, "run_times": {"this_property": ["Our DFT code, r²SCAN single point with electric field gradients (11 atoms, 1,152 k-points): 29 s on 16 vCPUs (Intel Xeon).", "Our DFT code, r²SCAN single point with electric field gradients (11 atoms, 540 k-points): 47 s on 4 vCPUs (Intel Xeon).", "Our DFT code, r²SCAN single point (11 atoms, 540 k-points): 77 s on 4 vCPUs (Intel Xeon).", "Together these used 16 vCPU-minutes."]}}